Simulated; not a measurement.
{"formula": "TaW7", "space_group": "P4/mmm", "property": "vacancy", "of": {"defect": "W vacancy", "site": ["W", "4i", 0, 0.5, 0.2524], "charge": 0}, "method": {"name": "r²SCAN supercell, relaxed in a fixed cell", "program": "dft", "known_error": "In 25 pure metals the vacancy's energy was 0.3 eV from the measured one on average and up to 1.1 eV off; no alloy or metallic compound was checked, and of magnetic compounds only two oxides, whose O vacancies were 0.3 and 0.9 eV too high."}, "notes": ["It is in a supercell of 64 atoms that repeats every 11.0 Å.", "An element's sites are numbered in the order in which the structure lists them.", "The values leave out spin–orbit coupling."], "caution": "Some of these results are doubtful; see the notes after them.", "values": {"formation_energy_with_its_atom_put_in_its_element_eV": 4.0, "the_same_with_no_atom_moved_eV": 4.17, "element_as": "bcc W (space group Im-3m)", "change_of_net_moment_muB": 0.0}, "structure": {"cell": {"a": 4.498, "c": 6.374}, "sites": [["Ta", "1a", 0, 0, 0], ["W", "1b", 0, 0, 0.5], ["W", "1c", 0.5, 0.5, 0], ["W", "1d", 0.5, 0.5, 0.5], ["W", "4i", 0, 0.5, 0.2524]], "relaxed_in": "r²SCAN", "starting_structure": "a calculated one from the Open Quantum Materials Database"}, "ground_state": {"method": "r²SCAN", "program": "dft", "energy_above_hull_meV_per_atom": 2, "magnetic_order": "none"}, "notes_on_the_results": {"notes": ["Of the sites that DFT relaxed, the cheapest is W4. The energy with no atom moved is rough, since it adds the gain by relaxing as found on the relaxation's coarser k-points.", "Relaxing moves the nearest atoms: 12 W by 0.02 Å inwards on average; 2 Ta by 0.09 Å inwards.", "The final run's finer k-points raised the vacancy's energy by 0.09 eV, which is included. A learned potential (PET-OMat) gave DFT its first guesses, and found no other low minimum by pushing the atoms around this vacancy. Also relaxed: W3, 0.24 eV higher (its largest move is W's 0.03 Å); W2, 0.83 eV higher (its largest move is Ta's 0.02 Å); W1, 0.84 eV higher (its largest move is W's 0.03 Å). That comparison is only on the relaxation's coarser k-points.", "The crystal lies above a mixture that has elemental W, so W's chemical potential in it may be above the element's, which would raise the energy by as much."]}, "run_times": {"this_property": ["The learned potential PET-OMat, relaxations of a supercell with a vacancy (63 atoms, 4 defect positions): 73 s on 16 vCPUs (AMD EPYC).", "r²SCAN relaxation in a fixed cell, 5 runs (3×3×3 k-mesh): from 27 s to 76 s (both of those: 63 atoms, 5 steps) on 16 vCPUs (AMD EPYC), summing to 3.5 min.", "r²SCAN single point, 13 runs (63 atoms): from 18 s (3×3×3 k-mesh) to 2.9 min (192 k-points) on 16 vCPUs (AMD EPYC), summing to 13 min.", "r²SCAN single point, 2 runs (8 atoms): 6 s (216 k-points) and 15 s (1,536 k-points) on 4 vCPUs.", "Together these used 4.6 vCPU-hours.", "Its runs, timed or not, include those on the perfect crystal, but not any shared ones behind its element's energy."]}}